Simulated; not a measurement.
{"series": "α-In₂Se₃ (fourfold side up) on α-In₂Se₃ (fourfold side down), antiparallel", "what_changes": "the density of added electrons", "about": "These values are gathered from the members' own records, and the series may have further members that aren't given here. A pair of members is compared in the methods that have both. The methods disagree on it if two put it in opposite orders, each by more than any stated margin, and it's otherwise too close to tell if one is within that margin. Signs are counted likewise. A percentage is null where the mean size is within the margin. Agreement between methods doesn't show that they're right.", "quantities": [{"quantity": "the potential's step in the first hollow (AbBcA BaCcB), in mV", "methods_and_checks": ["Plane-wave PAW DFT in VASP, for free-standing layers with static nuclei, each in its method's own structure. Each layer's type of structure is assumed, and it may never have been made in that form. A stacking's letters are its planes' sites from the bottom, with capitals for the anions and a space between layers. A step is the electrostatic potential in the vacuum above less that below. With carriers, r²SCAN+rVV10's steps are 38% off those measured in bilayers over one gate, and mostly too high. The atoms are held."], "members": [{"member": "−3×10¹³ electrons/cm²", "r²SCAN+rVV10": 7.8, "LDA": 32.3}, {"member": "−1×10¹³ electrons/cm²", "r²SCAN+rVV10": 12.1, "LDA": 37.4}, {"member": "−0.3×10¹³ electrons/cm²", "r²SCAN+rVV10": 15.5, "LDA": 39.7}, {"member": "0×10¹³ electrons/cm²", "r²SCAN+rVV10": 17.4, "LDA": 40.8}, {"member": "+0.3×10¹³ electrons/cm²", "r²SCAN+rVV10": 16.4, "LDA": 39.2}, {"member": "+1×10¹³ electrons/cm²", "r²SCAN+rVV10": 13.9, "LDA": 35.4}, {"member": "+3×10¹³ electrons/cm²", "r²SCAN+rVV10": 10.4, "LDA": 27.4}], "agreement": {"margin": 0.5, "all methods": {"on_each_member's_sign": {"agree": 7, "disagree": 0}, "on_each_pair's_order": {"agree": 18, "disagree": 2}}, "LDA against r²SCAN+rVV10": {"on_each_member's_sign": {"agree": 7, "disagree": 0}, "on_each_pair's_order": {"agree": 18, "disagree": 2}, "mean_difference": 22.7, "mean_absolute_difference_as_percent_of_the_mean_size": 169.7, "mean_absolute_difference_in_changes_between_members_as_percent_of_their_mean_size": 73.1}}}, {"quantity": "the energy of the bridge over the first hollow (AbBcA BaCcB), in meV per cell"}]}